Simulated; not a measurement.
{"formula": "Y12Co6Zn", "space_group": "Im-3", "property": "magnetic ground state among collinear orders", "method": {"name": "r²SCAN", "program": "dft", "known_error": "On metals of V to Ni other than oxides and halides in our tests, it told rightly whether a magnet has a net moment or is an antiferromagnet in 82 of 96, made strong magnets' net moments 14% too large on average, and gave moments to 13 of 22 that have no magnetic order. Its competing phases and elements may have used any of our builds. Put on one zero, their energies agreed within 0.13 meV per atom in nine of ten, but about one magnetic run in fifty ended in another state."}, "notes": ["The moments are spins alone, and a site's is that within a sphere whose radius is about 0.4 of its atom's shortest bond.", "Moments that are too large can reverse the polarisation's sign, as they do in iron.", "r²SCAN puts the magnetic metals Cr, Fe and Co too low in energy beside many of their compounds, so one that has been made can seem unstable, most of all where that element is among its competing phases.", "In our tests r²SCAN made most magnetic metals' net moments too large, a few by over half. A weak moment can be several times too large, and even a large one may not be real."], "caution": "Some of these results are doubtful; see the notes after them.", "values": {"magnetic_order": "ferrimagnetic", "kind_of_order_is_decided_in_this_method": true, "net_moment_μB_per_formula_unit": 0.97, "magnetisation_T": 0.025, "site_moments_μB": {"Y": -0.13, "Co": 1.01, "Zn": -0.04}, "spin_polarisation_at_fermi_level_percent": -20, "list_of_orders": [{"order": "parallel spins on Co", "energy_meV_per_magnetic_atom": 0}, {"order": "spins opposed in none of the Co–Co pairs at 2.17 Å and 1/3 at 3.92 Å", "energy_meV_per_magnetic_atom": 9.3}, {"order": "spins opposed in none of the Co–Co pairs at 2.17 Å and 2/3 at 3.92 Å", "energy_meV_per_magnetic_atom": 19.6}, {"order": "spins opposed in none of the Co–Co pairs at 2.17 Å and all at 3.92 Å", "energy_meV_per_magnetic_atom": 25}]}, "structure": {"cell": {"a": 9.694}, "sites": [["Y", "24g", 0, 0.1906, 0.3006], ["Co", "12e", 0.1119, 0, 0.5], ["Zn", "2a", 0, 0, 0]], "relaxed_in": "r²SCAN", "starting_structure": "a calculated one from the Alexandria database"}, "ground_state": {"method": "r²SCAN", "program": "dft", "energy_above_hull_meV_per_atom": 40}, "notes_on_the_results": {"notes": ["By their coarse meshes of k-points, the list's energies can be several meV off.", "The polarisation is averaged over about 0.1 eV, and is negative since it favours the minority spin.", "The sites' moments are largely cancelled by an opposed spin that is spread over the other atoms and between them.", "This is the lowest state found from eight collinear starts. The list's distances and energies, per Co, are from rougher runs with fewer k-points, on the structure relaxed from parallel spins. With the two compared states relaxed and with the full k-points, the best other state whose large spins aren't parallel lies 7.4 meV per Co higher. The list leaves out further states, from +37 up.", "It isn't a half-metal: the minority spin has a gap of 0.07 eV, but the Fermi level lies 0.23 eV below it."]}}